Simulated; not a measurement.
{"formula": "WNiRh", "space_group": "Imm2", "property": "electric field gradients and quadrupole couplings", "method": {"name": "r²SCAN", "program": "our DFT code", "known_error": "In our tests on 74 crystals, 83 quadrupole couplings of various elements lay typically 10% from the measured ones, and within 25% four times in five, though small ones can be far off."}, "notes": ["The gradients are for atoms at rest. Vzz is the tensor's principal value of largest size. A coupling is the size of eQVzz/h, for the isotope's tabulated quadrupole moment Q (Stone, IAEA, INDC(NDS)-0833, 2021).", "Spin–orbit coupling is left out, which can move the gradients at and beside W. In our tests it moved some heavy elements' by next to nothing, and Bi's in Bi₂Se₃ by over half.", "The gradient at Ni is less sure than the known error says. In our repeats of gradients over 0.3 × 10²¹ V/m² that passed our other checks, our DFT code's and VASP's sizes differed by over a quarter at 17 of 48 sites of Ni and 12 of 44 of Ir, against 4% of all others.", "We haven't compared a gradient at W with measurement, so the known error doesn't cover it."], "caution": "Some of these results are doubtful; see the notes after them.", "structure": {"cell": {"a": 2.708, "b": 3.687, "c": 7.981}, "sites": [["W", "2a", 0, 0, 0], ["Ni", "2a", 0, 0, 0.338], ["Rh", "2a", 0, 0, 0.6723]], "relaxed_in": "r²SCAN", "starting_structure": "a calculated one from the Alexandria database"}, "values": {"sites": {"W": {"Vzz_1e21_V_per_m2": -1.07, "asymmetry": 0.38}, "Ni": {"Vzz_1e21_V_per_m2": 1.52, "asymmetry": 0.24, "Vzz_axis": "along b", "isotope": "61Ni", "quadrupole_coupling_size_MHz": 5.95, "highest_NQR_line_MHz": 3.01}, "Rh": {"Vzz_1e21_V_per_m2": 4.74, "asymmetry": 0.04}}}, "ground_state": {"method": "r²SCAN", "program": "our DFT code", "energy_above_hull_meV_per_atom": 32, "magnetic_order": "none"}, "notes_on_the_results": {"notes": ["By Löwdin's projections, Ni's d orbitals hold 8.79 electrons, and dxy + dx²−y² − (dxz + dyz)/2 − dz² is +0.06, with z along the axis of Vzz. These counts move charge from anions to cations, so they compare only between sites with like neighbours, and to about 0.03 electron. A positive imbalance makes Vzz more positive, but uneven p orbitals, which aren't counted, often outweigh it.", "At W and Rh, a coarser mesh of k-points may change the gradient by up to a quarter, or by 0.04 × 10²¹ V/m² where it is small."]}, "run_times": {"this_property": ["Our DFT code, r²SCAN single point with electric field gradients (3 atoms, 24,696 k-points): 39 s on 16 vCPUs (AMD EPYC).", "Our DFT code, r²SCAN single point with electric field gradients (3 atoms, 10,240 k-points): 59 s on 4 vCPUs (AMD EPYC).", "Our DFT code, r²SCAN single point (3 atoms, 5,184 k-points): 56 s on 4 vCPUs (AMD EPYC).", "Together these used 18 vCPU-minutes."]}}